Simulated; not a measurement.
{"formula": "LaTmO3", "space_group": "Pnma", "property": "band gap under pressure", "method": {"name": "r²SCAN, from cells of slightly less and more volume with the shape and atoms relaxed, at 0 K", "program": "our DFT code", "known_error": "In our tests of r²SCAN on nine mostly stiff crystals without moments, the gap's dE/d ln V was on average 1.0 eV from the measured one and its dE/dP 7 meV per GPa, though a soft crystal's error per GPa can be many times that; none of those tests used our PAW files with 4f in the core."}, "notes": ["With 4f held in the core, the band edges are those of the other electrons, and the real crystal may have a 4f level between them.", "The remaining notes are on the crystal's structure and ground state.", "Tm is calculated as trivalent, with its 4f electrons held in the core, so their moment and levels are left out. Its PAW file is pslibrary's, regenerated with an added f projector that was set by agreement with VASP.", "Tm's empty 4f level may really lie below the conduction band, and narrow the gap.", "The gap in r²SCAN is usually too narrow, unless a real 4f level lies inside it."], "caution": "The crystal's structure or ground state is in some doubt; see the notes after the results.", "values": {"gap_slope_with_pressure_meV_per_GPa": 10.9, "gap_slope_with_log_volume_eV": -1.7, "least_direct_gap_slope_with_log_volume_eV": -1.9, "hydrostatic_bulk_modulus_GPa": 155}, "structure": {"cell": {"a": 6.017, "b": 8.394, "c": 5.828}, "sites": [["La", "4c", 0.0487, 0.25, 0.4854], ["Tm", "4a", 0, 0, 0], ["O", "4c", 0.4485, 0.25, 0.6212], ["O", "8d", 0.196, 0.5645, 0.6944]], "relaxed_in": "r²SCAN", "starting_structure": "a calculated one from the Materials Project"}, "ground_state": {"method": "r²SCAN", "program": "our DFT code", "energy_above_hull_meV_per_atom": 0, "band_gap_eV": 5.03, "magnetic_order_without_4f_moments": "none"}, "notes_on_the_results": {"notes": ["With 2% less and more volume (steps of 0.02 in ln V), and the shape and atoms relaxed, the pressure changes by +3.24 and −2.97 GPa, which is a bulk modulus of 155 GPa. Each 1% of volume changes a by 0.28%, b by 0.43% and c by 0.29%.", "The r²SCAN gap changes by +32 meV when squeezed and by −36 meV when stretched, so dE/d ln V is −1.70 eV and dE/dP is 10.9 meV per GPa.", "The least direct gap changes by +36 meV when squeezed and by −40 meV when stretched, so its dE/d ln V is −1.90 eV and its dE/dP is 12.2 meV per GPa.", "The remaining notes are on the crystal's structure and ground state.", "Learned potentials relaxed some other structures of this formula and put them higher, and DFT didn't calculate them, so one may still be lower."]}, "run_times": {"this_property": ["Our DFT code, r²SCAN relaxation in a fixed cell, 8 runs (20 atoms, 144 k-points): from 10 s (1 step) to 32 s (3 steps) on 16 vCPUs (AMD EPYC), summing to 3.0 min.", "Our DFT code, r²SCAN single point with band energies, 3 runs (20 atoms, 36 k-points, bands at 49 k-points): 7 to 11 s each on 16 vCPUs (AMD EPYC), summing to 26 s.", "Together these used 55 vCPU-minutes."]}}